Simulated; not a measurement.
{"formula": "C7H7N3", "space_group": "Pca2_1", "property": "electric field gradients and quadrupole couplings", "method": {"name": "r²SCAN+rVV10", "program": "dft", "known_error": "In our tests on 74 crystals, 83 quadrupole couplings of various elements lay typically 10% from the measured ones, and within 25% four times in five, though small ones can be far off."}, "notes": ["The gradients are for atoms at rest. Vzz is the tensor's principal value of largest size. A coupling is the size of eQVzz/h, for the isotope's tabulated quadrupole moment Q (Stone, IAEA, INDC(NDS)-0833, 2021). A site's number counts its element's sites in the structure's order.", "Our tests had no ²H, and no ¹⁴N in a molecule. Where water or a CH₃, NH₃ or NH₄ group turns, a measured coupling is an average, and can be far smaller.", "The remaining notes are on the crystal's structure and ground state.", "In a crystal of molecules, the gap in r²SCAN+rVV10 was typically 35 to 45% narrower than by G₀W₀ in our tests."], "structure": {"cell": {"a": 17.129, "b": 4.69, "c": 7.909}, "sites": [["C", "4a", 0.068, 0.1181, 0], ["C", "4a", 0.0846, 0.339, 0.1178], ["C", "4a", 0.1295, -0.0052, 0.9088], ["C", "4a", 0.161, 0.4303, 0.1365], ["C", "4a", 0.2056, 0.0858, 0.9287], ["C", "4a", 0.2016, 0.4128, 0.5594], ["C", "4a", 0.2218, 0.3073, 0.0422], ["H", "4a", 0.0153, 0.148, 0.403], ["H", "4a", 0.0272, 0.5199, 0.6563], ["H", "4a", 0.0392, 0.6254, 0.2846], ["H", "4a", 0.0485, 0.9228, 0.5589], ["H", "4a", 0.1169, 0.8208, 0.8229], ["H", "4a", 0.1734, 0.6033, 0.2231], ["H", "4a", 0.2524, -0.0111, 0.8569], ["N", "4a", 0.0075, 0.9649, 0.4707], ["N", "4a", 0.0245, 0.4491, 0.217], ["N", "4a", 0.1388, 0.5035, 0.5711]], "relaxed_in": "r²SCAN+rVV10", "starting_structure": "a measured one from the Crystallography Open Database"}, "values": {"sites": {"C1": {"Vzz_1e21_V_per_m2": -2.57, "asymmetry": 0.76}, "C2": {"Vzz_1e21_V_per_m2": -2.15, "asymmetry": 0.44}, "C3": {"Vzz_1e21_V_per_m2": 1.89, "asymmetry": 0.34}, "C4": {"Vzz_1e21_V_per_m2": 1.86, "asymmetry": 0.15}, "C5": {"Vzz_1e21_V_per_m2": 2.45, "asymmetry": 0.32}, "C6": {"Vzz_1e21_V_per_m2": -4.02, "asymmetry": 0.1}, "C7": {"Vzz_1e21_V_per_m2": -1.51, "asymmetry": 0.6}, "H1": {"Vzz_1e21_V_per_m2": 3.13, "asymmetry": 0.19, "isotope": "2H", "quadrupole_coupling_size_MHz": 0.216, "highest_NQR_line_MHz": 0.172}, "H2": {"Vzz_1e21_V_per_m2": 3.26, "asymmetry": 0.17, "isotope": "2H", "quadrupole_coupling_size_MHz": 0.225, "highest_NQR_line_MHz": 0.179}, "H3": {"Vzz_1e21_V_per_m2": 3.42, "asymmetry": 0.16, "isotope": "2H", "quadrupole_coupling_size_MHz": 0.236, "highest_NQR_line_MHz": 0.186}, "H4": {"Vzz_1e21_V_per_m2": 3.73, "asymmetry": 0.18, "isotope": "2H", "quadrupole_coupling_size_MHz": 0.258, "highest_NQR_line_MHz": 0.205}, "H5": {"Vzz_1e21_V_per_m2": 2.84, "asymmetry": 0.08, "isotope": "2H", "quadrupole_coupling_size_MHz": 0.196, "highest_NQR_line_MHz": 0.151}, "H6": {"Vzz_1e21_V_per_m2": 2.91, "asymmetry": 0.09, "isotope": "2H", "quadrupole_coupling_size_MHz": 0.201, "highest_NQR_line_MHz": 0.155}, "H7": {"Vzz_1e21_V_per_m2": 2.93, "asymmetry": 0.08, "isotope": "2H", "quadrupole_coupling_size_MHz": 0.202, "highest_NQR_line_MHz": 0.156}, "N1": {"Vzz_1e21_V_per_m2": -8.04, "asymmetry": 0.3, "Vzz_axis": "at 82° to the line to its nearest atom, an H", "isotope": "14N", "quadrupole_coupling_size_MHz": 3.98, "highest_NQR_line_MHz": 3.28}, "N2": {"Vzz_1e21_V_per_m2": -8.09, "asymmetry": 0.35, "Vzz_axis": "at 73° to the line to its nearest atom, an H", "isotope": "14N", "quadrupole_coupling_size_MHz": 4.0, "highest_NQR_line_MHz": 3.35}, "N3": {"Vzz_1e21_V_per_m2": -6.77, "asymmetry": 0.41, "Vzz_axis": "towards a neighbouring C", "isotope": "14N", "quadrupole_coupling_size_MHz": 3.35, "highest_NQR_line_MHz": 2.85}}}, "ground_state": {"method": "r²SCAN+rVV10", "program": "dft", "energy_above_hull_meV_per_atom": 174, "magnetic_order": "none"}, "notes_on_the_results": {"notes": ["By Löwdin's projections, N1's p orbital along the axis of Vzz holds 1.69 electrons, and the two across it 1.28 each on average; N2's p orbital along the axis of Vzz holds 1.70 electrons, and the two across it 1.27 each on average; N3's p orbital along the axis of Vzz holds 1.48 electrons, and the two across it 1.16 each on average. These counts move charge from anions to cations, so they compare only between sites with like neighbours, and to about 0.03 electron. In our tests such counts followed large changes of a gradient, but not always those of about 10%.", "The remaining notes are on the crystal's structure and ground state.", "Its volume ends 6% smaller and its cell's c ends 8% shorter than in the measured structure from which it began. The calculation leaves out thermal and zero-point expansion."]}, "run_times": {"this_property": ["r²SCAN+rVV10 single point with electric field gradients (68 atoms, 64 k-points): 40 s on 16 vCPUs (Intel Xeon).", "r²SCAN+rVV10 single point (68 atoms, 64 k-points): 32 s on 16 vCPUs (AMD EPYC).", "Together these used 19 vCPU-minutes."]}}